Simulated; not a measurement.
{"property": "capture of carriers at a defect's level", "host": "monoclinic ZrO₂", "formula": "ZrO2", "space_group": "P2_1/c", "defect": "Sr on a site of Zr", "symbol": "Sr_Zr", "level": "(0/-1)", "method": "Every value is calculated by DFT, and not measured, in our plane-wave PAW DFT code. Each is under its method's name: the screened hybrid HSE06; DD-r²SCAN, which is r²SCAN with a share of 1/ε∞ = 0.206 of unscreened exact exchange; the middle-range hybrid HISS; or plain r²SCAN, whose gap is too narrow. The cell has 144 sites, on r²SCAN's lattice, with one mean-value k-point and smooth cutoffs centred on 510 eV (HSE06 and HISS) and 540 eV (DD-r²SCAN and r²SCAN). Each charge's start came from a search of many sites, shapes and spins in r²SCAN and HSE06, on an earlier build. HSE06 relaxed those starts. To find two states that a downhill path joins, one charge's structure is then given the other charge and relaxed. Each method relaxed both states at those spins, and followed each along the line through the minima, with closed shells kept unpolarised. Lower electronic states were searched for at both minima's structures, and not at the other points. The points take a looser SCF tolerance than the default, which moved a test's energy by under 0.2 meV. Where the carrier leaves its orbital on the defect, the difference of the two curves is extended as a straight line. Levels have Kumagai and Oba's correction (Phys. Rev. B 89, 195205), and count from that method's own band edges. The ions beyond the cell are added, as a second vibration that a point charge displaces, to the relaxation energies, Huang–Rhys factors, light, barriers and cross-sections. Cross-sections follow Alkauskas, Yan and Van de Walle (Phys. Rev. B 90, 075202), on each method's anharmonic curves. All take HSE06's electron–phonon coupling with the bands within 26 meV of the edge, uncorrected for the cell's charge, and a point charge's Sommerfeld factor at HSE06's harmonic mean mass. That analysis is by our own code. There is no spin–orbit coupling, dispersion term, vibrational entropy or narrowing of the gap by vibrations.", "lab_check": {"result": "This kind missed most of the marks that were set before it was compared with measurements. Only its levels passed. The figures are HSE06's, mostly for Si, Ge and GaN, and no gate oxide or silicon nitride was checked.", "levels": "Passed in HSE06 and DD-r²SCAN, and missed in the other two. 55 of 57 were found, and missed by 0.13 eV on average (10% of the gap), and by up to 0.67. DD-r²SCAN's missed by 0.13, HISS's by 0.18 and r²SCAN's by 0.28. Differences within a host missed by 0.14 eV, which is 90% of their mean size, though those over 0.2 eV had the right sign in 93% of pairs. The only three in oxides (Ga₂O₃ and ZnO) were all about 0.4 eV too shallow (34 to 71% of their depth). HSE06's gaps of GaN and AlN are 8% too narrow, and the other hybrids' 5 to 16% too wide. Oxides' gaps may be further off.", "relaxation_energies": "Missed. 20 were too large by 0.17 eV on average (53% of the measured mean), as an offset and not a factor, and the other hybrids' were larger still. In GaN about 0.07 eV of that comes from how the measured ones are defined. Changes within a host were good to 28%, and those over 0.1 eV had the right sign in 96% of pairs. Ten phonon energies were 37% too low, largely as they leave out the ions beyond the cell.", "light": "Missed. All 16 energies were too low, by 0.45 eV on average (17%; DD-r²SCAN's missed by 12% and HISS's by 11%) and by up to 1.3 in ZnO, though changes over 0.2 eV within a host all had the right sign. Ten widths in GaN were within 11% on average, but their order was unreliable.", "cross_sections": "Missed badly. 30 of 44 got a value. The 16 that release under three times their relaxation energy were off by a median factor of 10, and by up to 10⁵. The other 14 were off by a median factor of about 6,000, and by up to 10¹⁰ or more, nearly all too low, as were all 7 at attractive centres.", "barriers": "Missed. The cross-sections' own had a value for only 11, which missed by 0.02 eV on average, or as much as their size. Of the 16 classical barriers on the curves, 8 were under 0.1 eV, and the rest were 0.12 to 2.3 eV. So a high barrier or a small cross-section here doesn't show that the real capture is slow."}, "known_error": "A random sample, of 69 levels of 25 defects, was repeated in HSE06 in a cell about twice as large, at one k-point. In gaps over 2 eV the levels moved by 0.3% of the gap on average, the relaxation energies by 1.5% of their mean and the barriers by 5% of theirs. In narrower gaps those were 1.3%, 7% and 27%, the last mostly in a few cases. Cross-sections typically moved under twofold, but at worst by over 10⁵ (in Ge). By the later, fuller set of those repeats, about one in nine distances between the minima, and one in seven Huang–Rhys factors, moved by 10% or more. Searching 26 crossings in all coordinates changed their barriers by about 20% of their mean, and lowered 5 by over 0.1 eV. In a small cell, VASP's HSE06 repeated 172 sums of the two relaxation energies to 0.3% of their mean in the wider gaps, and to 0.5% in the narrower. In one more it ended in another electronic state, and was 55% higher. A barrier that rests on an extended curve is rough. Searching 61 defects again, with three times the random moves, found a lower state at 7 of their 183 stable charges (4%).", "definitions": "Q is the mass-weighted distance along the straight line from the higher charge's minimum (x = 0) to the lower's (x = 1). A charge's relaxation energy is its energy at the other's structure above its own minimum. Its phonon energy is from the cell's curvature along Q about that minimum, and its Huang–Rhys factor counts the phonons in its relaxation. A barrier on the curves is the least classical energy at which the two states meet, with the carrier at its band's edge. Tunnelling or a crossing off the line can make a real activation energy far lower, and a repulsive centre's field adds to it. Marcus's is (released − λ)²/4λ, for the mean relaxation energy λ, where the two are within twofold. A capture is inverted if it releases more than the final charge's relaxation energy. Light's energies are vertical ones, between the level and that band's edge. They're given where they lie in the gap and both charges keep the carrier on the defect, and don't show that it glows. A width is at half height, for a Gaussian. It takes one vibration along the line for all those in the cell, and so is narrower than they would give wherever soft and stiff ones both take part. A cross-section is for direct capture by many phonons alone, into one final structure, and is the coefficient over √(3kT/m), with the density-of-states mass. It leaves out capture through excited or hydrogen-like states, other vibrations, Auger capture and light, so a real one can be far larger. The carrier is taken to be in its band, though many oxides trap holes by themselves. A host's atom between the sites, with an empty site beside it, has sometimes just swung aside by about 1 Å, with its bonds whole. A small v is a vacancy.", "notes_with_values_in_HSE06_unless_they_name_another_method": ["In this host HSE06 traps a hole with no defect, about 0.18 eV from its band's edge. So a defect binds one only by as much as its level is deeper than that.", "Some of these results are doubtful; see the notes after them."], "band_gap_eV": {"HSE06": 5.29, "DD-r²SCAN": 6.01, "HISS": 6.14, "r²SCAN": 4.15}, "level_above_valence_band_eV": {"HSE06": 1.77, "DD-r²SCAN": 1.9, "HISS": 2.24, "r²SCAN": 0.74}, "distance_between_the_minima_u½Å": {"HSE06": 7.18, "DD-r²SCAN": 7.19, "HISS": 7.3, "r²SCAN": 7.21}, "longest_move_of_an_atom_Å": {"HSE06": 1.37, "DD-r²SCAN": 1.38, "HISS": 1.41, "r²SCAN": 1.35}, "part_of_each_relaxation_energy_from_ions_beyond_the_cell_eV": 0.27, "states": [{"charge": 0, "net_spin_μB": 0, "structure_in_HSE06": "One Sr lies on a 7-fold site of Zr, with 7 O at 2.28 to 2.47 Å. One O lies between the sites, with 1 O at 1.44 Å, 2 Zr at 2.31 to 2.40 Å and 1 Sr at 2.43 Å. A 3-fold site of O is empty, 2.12 Å from the Sr and 1.53 Å from the O. Those two atoms are 2.43 Å apart.", "relaxation_is_a_rough_one_from_an_extended_curve_in": "HSE06, DD-r²SCAN, HISS and r²SCAN", "relaxation_energy_eV": {"HSE06": 2.72, "DD-r²SCAN": 2.85, "HISS": 3.72, "r²SCAN": 1.91}, "phonon_energy_meV": {"HSE06": 74, "DD-r²SCAN": 72, "HISS": 75, "r²SCAN": 69}, "Huang_Rhys_factor": {"HSE06": 36.0, "DD-r²SCAN": 39.0, "HISS": 49.0, "r²SCAN": 27.0}}, {"charge": -1, "net_spin_μB": 1, "structure_in_HSE06": "One Sr lies on a 7-fold site of Zr, with 7 O at 2.28 to 2.46 Å.", "relaxation_is_a_rough_one_from_an_extended_curve_in": "r²SCAN", "relaxation_energy_eV": {"HSE06": 3.68, "DD-r²SCAN": 3.96, "HISS": 4.02, "r²SCAN": 3.97}, "phonon_energy_meV": {"HSE06": 40, "DD-r²SCAN": 40, "HISS": 40, "r²SCAN": 38}, "Huang_Rhys_factor": {"HSE06": 89.0, "DD-r²SCAN": 96.0, "HISS": 97.0, "r²SCAN": 100.0}}], "electron_capture": {"reaction": "Sr_Zr(0) + e⁻ → Sr_Zr(-1)", "centre": "neutral", "energy_released_eV": {"HSE06": 3.52, "DD-r²SCAN": 4.11, "HISS": 3.89, "r²SCAN": 3.41}, "barrier_rests_on_an_extended_curve_in": "HSE06, DD-r²SCAN, HISS and r²SCAN", "barrier_on_the_curves_eV": {"HSE06": 0.06, "DD-r²SCAN": 0.02, "HISS": 0.09, "r²SCAN": 0.04}, "Marcus's_barrier_eV": {"HSE06": 0.01, "DD-r²SCAN": 0.04, "HISS": 0.0}, "emitted_light_eV": {"DD-r²SCAN": 0.15}, "no_cross_section": "No usable electron–phonon coupling was obtained."}, "hole_capture": {"reaction": "Sr_Zr(-1) + h⁺ → Sr_Zr(0)", "centre": "attractive", "energy_released_eV": {"HSE06": 1.77, "DD-r²SCAN": 1.9, "HISS": 2.24, "r²SCAN": 0.74}, "barrier_rests_on_an_extended_curve_in": "HSE06, DD-r²SCAN and r²SCAN", "Marcus's_barrier_eV": {"HSE06": 0.16, "DD-r²SCAN": 0.16, "HISS": 0.17}, "absorbed_light_that_frees_the_carrier_eV": {"DD-r²SCAN": 5.86}, "no_cross_section": "No usable electron–phonon coupling was obtained."}, "agreement_between_methods": {"the_level_lies": {"in the gap's lower half": "HSE06, DD-r²SCAN, HISS and r²SCAN"}, "the_lower_barrier_on_the_curves_is": {"the electron's": "HSE06, DD-r²SCAN, HISS and r²SCAN"}, "the_electron's_capture_is": {"not inverted": "HSE06, HISS and r²SCAN", "inverted": "DD-r²SCAN"}, "the_hole's_capture_is": {"not inverted": "HSE06, DD-r²SCAN, HISS and r²SCAN"}, "range_of_λ_among_the_hybrids_as_percent_of_its_mean": 19}, "atoms_in_HSE06": {"orbital_that_takes_the_carrier": "By Löwdin's projections at x = 0.5 and one k-point, which can make like atoms differ, it has 44% on O1 (mostly p), 28% on O2 (mostly p) and 8% on O9 (mostly p), and 3% on the half of the atoms that is furthest from the defect.", "bonds_and_near_distances_that_change_most_Å_from_0_to_-1": ["O2–O1 1.441 → 2.987", "Zr2–O1 3.666 → 2.240", "Zr3–O1 2.402 → 3.594", "Zr1–O1 2.307 → 2.083", "O2–Zr4 2.189 → 2.015", "O11–Zr4 2.118 → 2.289"], "columns": "atom | place at x = 0, in Å from the defect's middle | move to x = 1, in Å | moments at x = 0 and 1, in μB | Bader charges likewise", "nearest_atoms": ["Sr1 | 0.74 1.22 0.07 | 0.03 -0.05 -0.06 | 0.00 0.02 | 1.59 1.59", "O1 | -0.33 -0.78 -0.78 | -0.04 -0.05 1.36 | 0.00 0.70 | -0.72 -0.89", "O2 | -0.28 0.18 -1.85 | 0.23 0.21 -0.27 | 0.00 0.00 | -0.76 -1.32", "Zr1 | -2.21 -1.58 0.28 | -0.09 -0.01 0.14 | 0.00 -0.01 | 2.71 2.71", "O3 | -1.26 2.22 -0.37 | 0.03 -0.04 0.01 | 0.00 0.00 | -1.34 -1.33", "O4 | 1.60 2.74 1.58 | -0.02 -0.01 -0.02 | 0.00 0.00 | -1.38 -1.38", "O5 | -1.31 -2.06 2.15 | -0.13 -0.15 0.21 | 0.00 0.01 | -1.36 -1.34", "Zr2 | 0.44 -1.18 2.78 | -0.08 0.01 -0.11 | 0.00 0.00 | 2.68 2.72", "Zr3 | 1.21 -1.18 -2.58 | -0.01 0.11 -0.06 | 0.00 0.00 | 2.73 2.71", "O6 | 2.01 2.75 -1.29 | 0.01 0.03 0.00 | 0.00 0.00 | -1.38 -1.37", "O7 | 1.86 -0.09 1.77 | 0.10 0.01 0.01 | 0.00 0.00 | -1.39 -1.39", "O8 | 2.43 -0.14 -1.10 | 0.05 0.01 -0.01 | 0.00 0.00 | -1.39 -1.39", "O9 | -1.02 -3.15 -0.27 | 0.07 0.17 0.00 | 0.00 0.20 | -1.32 -1.24", "O10 | -2.90 -0.04 -1.02 | 0.05 -0.04 0.01 | 0.00 0.00 | -1.38 -1.39", "Zr4 | -1.90 1.61 -2.22 | 0.18 -0.09 -0.02 | 0.00 0.00 | 2.71 2.71", "O11 | -3.48 2.66 -1.29 | 0.03 -0.01 0.02 | 0.00 0.00 | -1.37 -1.39"]}, "curves_in_HSE06": {"columns": "x | Q in u½Å | the cell's energy in eV above its own minimum, of Sr_Zr(0) | of Sr_Zr(-1). Brackets mark a point that the curve leaves out, as one charge's electrons are changing their state there or before it, and a dash one that wasn't obtained.", "points": ["-0.23 | -1.67 | 2.641 | (6.123)", "-0.18 | -1.30 | 1.438 | (4.931)", "-0.13 | -0.91 | 0.630 | (4.131)", "-0.08 | -0.58 | 0.232 | (3.730)", "0.00 | 0.00 | 0.000 | (3.411)", "0.10 | 0.72 | 0.237 | 2.908", "0.20 | 1.44 | 0.762 | 2.088", "0.30 | 2.15 | 1.372 | 1.513", "0.40 | 2.87 | 1.937 | 1.177", "0.50 | 3.59 | 2.374 | 0.974", "0.60 | 4.31 | 2.614 | 0.798", "0.70 | 5.02 | 2.661 | 0.539", "0.80 | 5.74 | 2.598 | 0.268", "0.90 | 6.46 | 2.494 | 0.075", "1.00 | 7.18 | (2.410) | 0.000", "1.14 | 8.19 | (2.539) | 0.213", "1.23 | 8.82 | (2.875) | 0.649", "1.32 | 9.45 | (3.539) | 1.450", "1.40 | 10.04 | (4.614) | 2.651"]}, "host_crystal": {"primitive_cell_Å": ["5.1534 0.0000 -0.0098", "0.0000 5.2249 0.0000", "-0.8617 0.0000 5.2606"], "supercell_matrix": [[-1, -2, -1], [1, -2, 1], [-2, 1, 1]], "nearest_image_Å": 12.5, "means_over_directions_in_r²SCAN": {"optical_permittivity": 4.86, "static_permittivity": 20.1, "mean_longitudinal_optical_phonon_meV": 87}, "masses_of_one_band_and_valley_in_HSE06": {"electron": {"density_of_states": 3.1, "harmonic_mean": 1.4}, "hole": {"density_of_states": 3.3, "harmonic_mean": 2.6}}}, "notes_on_the_results": {"notes_with_values_in_HSE06_unless_they_name_another_method": ["This Sr_Zr(-1) lies 0.22 eV above the lowest that was found at that charge, and so is metastable. The level between the two charges' lowest states is at 1.55 eV from the valence band's edge.", "Sr_Zr(-1) is never the lowest charge (a negative U), by at least 0.23 eV: 0 and -2 are equal at 1.32 eV from the valence band's edge.", "In HSE06, DD-r²SCAN and HISS the carrier changes its orbital on the defect between the minima. The curves keep to one orbital, so barriers beyond that change are less sure.", "In HSE06, DD-r²SCAN and r²SCAN a curve has a hump between the minima, so the straight line is a poor path, and its barriers, phonon energies and cross-sections may be far off.", "In HISS an atom moves by over 0.6 Å, so one straight vibration describes the change only roughly."]}, "run_times": ["HSE06 relaxation and search for lower electronic states in our DFT code, 4 runs (144 atoms): 23 to 51 s each on one H100.", "HSE06 in our DFT code: both charges' relaxations, the points of both curves, and the searches for lower electronic states (144 atoms): 284 s on one H100.", "HSE06 relaxation of the perfect supercell, and band edges in the primitive cell, in our DFT code (144 atoms): 16 s on one H200.", "HSE06 electron–phonon couplings with the band edges in our DFT code (144 atoms): 58 s on one H100.", "DD-r²SCAN in our DFT code: both charges' relaxations, the points of both curves, and the searches for lower electronic states (144 atoms): 392 s on one H100.", "DD-r²SCAN relaxation of the perfect supercell, and band edges in the primitive cell, in our DFT code (144 atoms): 24 s on one H200.", "HISS in our DFT code: both charges' relaxations, the points of both curves, and the searches for lower electronic states (144 atoms): 437 s on one H100.", "HISS relaxation of the perfect supercell, and band edges in the primitive cell, in our DFT code (144 atoms): 33 s on one H200.", "r²SCAN in our DFT code: both charges' relaxations, the points of both curves, and the searches for lower electronic states (144 atoms): 1,121 s on 32 vCPUs (AMD EPYC 9755).", "r²SCAN relaxation of the perfect supercell, and band edges in the primitive cell, in our DFT code (144 atoms): 12 s on 32 vCPUs (AMD EPYC)."]}